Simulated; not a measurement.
{"material": "LaSc₀.₇₅In₀.₂₅O₃/LaScO₃ on GdScO₃(001)", "family": "junctions of perovskite oxides", "design": {"substrate": "GdScO3", "face": "001", "first": "LaSc0.75In0.25O3", "second": "LaScO3"}, "junction": "LaSc₀.₇₅In₀.₂₅O₃/LaScO₃ on GdScO₃(001)", "structure": "perovskite", "substrate": "GdScO₃", "face": "(001)", "method": {"program": "dft", "version": "0.2.0 for most permittivities and relaxations of superlattices", "settings": "PAW at 520 eV. Each layer is relaxed in r²SCAN as a strained bulk crystal. Its band edges are those of a dielectric-dependent hybrid, which is PBE0 with its share of exact exchange set once to the inverse of the layer's electronic permittivity in r²SCAN. r²SCAN adds the shifts from a finer k-mesh and from spin–orbit coupling. The potentials at the atoms of an r²SCAN superlattice line up the two layers, whose middles are held while the interfaces relax, and the barriers are the mean of its two interfaces'."}, "check_against_measurements": {"summary": "The barrier for holes was compared with five measured junctions (Schafranek et al., 2011; Treske et al., 2015; Baniecki et al., 2017; Kim et al., 2019; Hoffmann et al., 2026), which are too few for a verdict. Two of the five are photoemission values that their authors think 0.3 and 0.4 eV too small, and two more junctions were left out since laboratories disagree. Its mean error was 0.58 eV in a value, more than the measured values' mean size of 0.34 eV, and 0.43 eV in a change between two junctions, which beats predicting no change (0.73 eV) only through one of the five. Two barriers calculated as 1.1 eV were measured as 0.16 and 0.30 eV, and one calculated as −0.54 eV as 0.15 eV. HSE06, which hadn't been chosen beforehand, did better on the same five, with 0.37 eV in a value and 0.16 eV in a change. The barrier for electrons did worse than predicting no change, with a mean error of 1.2 eV on six junctions, whose values were derived from valence offsets and gaps, or from tunnelling fits that their authors call underestimates (Kim et al., 2017 and 2019; Cho et al., 2021). Alloys and the gaps are unchecked.", "properties": {"barrier for holes": {"bar": "missed, with too few cases, an error in a change of 0.43 eV, against a bar of 0.35 and 0.73 for predicting no change, and an error in a value of 0.58 eV, against a bar of 0.17", "least_change_taken_as_resolved": "0.75 eV"}}, "failed": {"barrier for electrons": "an error in a change of 0.83 eV, against a bar of 0.13 and 0.27 for predicting no change"}}, "warnings": "An alloy is one small ordered cell, the interfaces are undoped, and the atoms don't vibrate. Whether a layer could be grown, or would relax its strain, separate or take another structure, is untested. Each bulk layer keeps a centre of inversion, so a ferroelectric is calculated unpolarised. The superlattice's free planes can polarise. In five junctions with a titanate, barring their moves in the plane changed the r²SCAN line-up by up to 0.05 eV. Relaxed in the DFT code's r²SCAN, eleven alloys' lattice constants lay from 0.1% below to 0.8% above the interpolated ones, so an alloy's strains can be out by that much. Two B cations in equal amounts are in rock-salt order, whose gap may be far from a random alloy's. The layers share an AO plane at one interface and a BO₂ plane at the other, and the barriers are the mean of the two. Those planes leave no charge even where the cations' valences differ, so any electron gas is left out.", "definitions": "The barrier for electrons is the second layer's conduction edge less the first's, and that for holes is the first's valence edge less the second's. Of the four methods, the last is the result, and the only one that the check against measurements speaks of. The substrate only sets the lattice in the plane. Strain is positive under tension, against a lattice that in an alloy is interpolated linearly between calculated ones.", "barriers_from_the_first_layer_into_the_second_eV": {"r²SCAN": {"electrons": -0.249, "holes": 0.078}, "HSE06": {"electrons": -0.307, "holes": 0.084}, "dielectric-dependent hybrid": {"electrons": -0.318, "holes": 0.063}, "that hybrid with spin–orbit coupling": {"electrons": -0.319, "holes": 0.06}}, "calculated_alignment": "between straddling and staggered, as one barrier is under 0.1 eV", "layers": [{"material": "LaSc₀.₇₅In₀.₂₅O₃", "is_an_ordered_model_of_an_alloy": true, "strains_along_the_cell_vectors_in_the_plane_percent": [-2.74, -2.74], "principal_strains_in_the_plane_percent": [-2.74, -2.74], "strain_along_the_growth_percent": 2.57, "mean_bonds_A": {"In–O": 2.138, "Sc–O": 2.085}, "mean_B_O_B_angles_degrees": {"in the plane": 146.7, "across the plane": 150.2}, "electronic_permittivity_r2scan": 4.58, "share_of_exact_exchange": 0.218, "orbitals_of_the_edges_r2scan": {"valence": {"O 2p": 0.933, "In 4d": 0.024, "La 5p": 0.013, "La 5d": 0.015, "La 4f": 0.007}, "conduction": {"O 2p": 0.034, "Sc 3d": 0.581, "La 5d": 0.092, "La 4f": 0.291}}, "gap_eV": {"r²SCAN": 4.662, "HSE06": 6.045, "dielectric-dependent hybrid": 6.465, "that hybrid with spin–orbit coupling": 6.468}, "structure_before_relaxing_A": {"symbols": ["O", "O", "O", "O", "O", "O", "O", "O", "O", "O", "O", "O", "In", "Sc", "Sc", "Sc", "La", "La", "La", "La"], "cell": [[5.601, 0.0, 0.0], [0.0, 5.601, 0.0], [0.0, 0.0, 8.282091]], "positions": [[1.260225, 1.540275, -0.207038], [4.060725, 1.260225, 0.207038], [1.540275, 4.340775, -0.207038], [4.340775, 4.060725, 0.207038], [0.280069, 0.0, 2.070523], [2.520431, 2.8005, 2.070523], [1.260225, 1.540275, 4.348084], [4.060725, 1.260225, 3.934007], [1.540275, 4.340775, 4.348084], [4.340775, 4.060725, 3.934007], [-0.280069, 0.0, 6.211568], [3.080569, 2.8005, 6.211568], [0.0, 0.0, 0.0], [2.8005, 2.8005, 0.0], [0.0, 0.0, 4.141045], [2.8005, 2.8005, 4.141045], [2.8005, 0.0, 2.070523], [0.0, 2.8005, 2.070523], [2.8005, 0.0, 6.211568], [0.0, 2.8005, 6.211568]]}, "structure_after_relaxing_A": {"symbols": ["O", "O", "O", "O", "O", "O", "O", "O", "O", "O", "O", "O", "In", "Sc", "Sc", "Sc", "La", "La", "La", "La"], "cell": [[5.601, 0.0, 0.0], [0.0, 5.601, 0.0], [-0.012886, -0.010623, 8.354194]], "positions": [[1.126931, 1.693457, 7.893816], [3.893093, 1.136498, 0.469826], [1.695021, 4.45388, 7.884368], [4.461183, 3.89692, 0.460378], [0.535927, 0.147321, 2.135648], [2.266411, 2.946657, 2.091973], [1.135688, 1.658498, 4.614446], [3.933862, 1.134891, 3.746294], [1.654252, 4.455486, 4.6079], [4.452425, 3.931879, 3.739748], [5.052187, -0.157943, 6.218545], [3.321703, 2.64372, 6.262221], [-0.0, -0.0, -0.0], [2.8005, 2.8005, -0.0], [-0.006443, -0.005311, 4.177097], [2.794057, 2.795189, 4.177097], [2.865718, -0.225316, 2.111518], [-0.070081, 2.57651, 2.107715], [2.722395, 0.214693, 6.242676], [0.057195, 3.013867, 6.246478]]}}, {"material": "LaScO₃", "is_an_ordered_model_of_an_alloy": false, "strains_along_the_cell_vectors_in_the_plane_percent": [-2.3, -2.3], "principal_strains_in_the_plane_percent": [-2.3, -2.3], "strain_along_the_growth_percent": 1.93, "mean_bonds_A": {"Sc–O": 2.084}, "mean_B_O_B_angles_degrees": {"in the plane": 148.1, "across the plane": 150.8}, "electronic_permittivity_r2scan": 4.65, "share_of_exact_exchange": 0.215, "orbitals_of_the_edges_r2scan": {"valence": {"O 2p": 0.959, "Sc 3p": 0.005, "La 5p": 0.011, "La 5d": 0.019, "La 4f": 0.006}, "conduction": {"O 2p": 0.027, "Sc 3d": 0.633, "La 5d": 0.114, "La 4f": 0.225}}, "gap_eV": {"r²SCAN": 4.492, "HSE06": 5.822, "dielectric-dependent hybrid": 6.209, "that hybrid with spin–orbit coupling": 6.209}, "structure_before_relaxing_A": {"symbols": ["O", "O", "O", "O", "O", "O", "O", "O", "O", "O", "O", "O", "Sc", "Sc", "Sc", "Sc", "La", "La", "La", "La"], "cell": [[5.601, 0.0, 0.0], [0.0, 5.601, 0.0], [0.0, 0.0, 8.221101]], "positions": [[1.260225, 1.540275, -0.205545], [4.060725, 1.260225, 0.205545], [1.540275, 4.340775, -0.205545], [4.340775, 4.060725, 0.205545], [0.280026, 0.0, 2.055275], [2.520474, 2.8005, 2.055275], [1.260225, 1.540275, 4.316096], [4.060725, 1.260225, 3.905006], [1.540275, 4.340775, 4.316096], [4.340775, 4.060725, 3.905006], [-0.280026, 0.0, 6.165826], [3.080526, 2.8005, 6.165826], [0.0, 0.0, 0.0], [2.8005, 2.8005, 0.0], [0.0, 0.0, 4.110551], [2.8005, 2.8005, 4.110551], [2.8005, 0.0, 2.055275], [0.0, 2.8005, 2.055275], [2.8005, 0.0, 6.165826], [0.0, 2.8005, 6.165826]]}, "structure_after_relaxing_A": {"symbols": ["O", "O", "O", "O", "O", "O", "O", "O", "O", "O", "O", "O", "Sc", "Sc", "Sc", "Sc", "La", "La", "La", "La"], "cell": [[5.601, 0.0, 0.0], [0.0, 5.601, 0.0], [0.0, 0.0, 8.263131]], "positions": [[1.138598, 1.664897, 7.837797], [3.939098, 1.135603, 0.425334], [1.661902, 4.465397, 7.837797], [4.462402, 3.936103, 0.425334], [0.519027, 0.13991, 2.065783], [2.281473, 2.94041, 2.065783], [1.138598, 1.664897, 4.5569], [3.939098, 1.135603, 3.706231], [1.661902, 4.465397, 4.5569], [4.462402, 3.936103, 3.706231], [5.081973, -0.13991, 6.197349], [3.319527, 2.66059, 6.197349], [0.0, -0.0, 0.0], [2.8005, 2.8005, 0.0], [0.0, -0.0, 4.131566], [2.8005, 2.8005, 4.131566], [2.861946, -0.211623, 2.065783], [-0.061446, 2.588877, 2.065783], [2.739054, 0.211623, 6.197349], [0.061446, 3.012123, 6.197349]]}}], "superlattice": {"thicknesses_A": {"LaSc₀.₇₅In₀.₂₅O₃": 23.0, "LaScO₃": 26.9}, "atoms_held": [1, 3, 6, 8, 11, 14, 17, 20, 23, 26, 29, 31, 34, 36, 39, 42, 45, 48, 51, 53, 56, 59, 63, 66, 70, 73, 76, 79, 82, 85, 89, 92, 95, 98, 102, 105, 108, 111, 115, 118], "structure_before_relaxing_A": {"symbols": ["O", "O", "O", "O", "O", "O", "O", "O", "O", "O", "O", "O", "O", "O", "O", "O", "O", "O", "O", "O", "O", "O", "O", "O", "O", "O", "O", "O", "O", "O", "O", "O", "O", "In", "In", "In", "Sc", "Sc", "Sc", "Sc", "Sc", "Sc", "Sc", "Sc", "La", "La", "La", "La", "La", "La", "La", "La", "La", "La", "La", "O", "O", "O", "O", "O", "O", "O", "O", "O", "O", "O", "O", "O", "O", "O", "O", "O", "O", "O", "O", "O", "O", "O", "O", "O", "O", "O", "O", "O", "O", "O", "O", "O", "O", "O", "O", "O", "O", "O", "Sc", "Sc", "Sc", "Sc", "Sc", "Sc", "Sc", "Sc", "Sc", "Sc", "Sc", "Sc", "Sc", "La", "La", "La", "La", "La", "La", "La", "La", "La", "La", "La", "La", "La"], "cell": [[5.601, 0.0, 0.0], [0.0, 5.601, 0.0], [-0.035436, -0.029213, 49.829209]], "positions": [[1.104381, 1.674867, 49.368831], [1.126931, 1.693457, 7.893816], [1.114045, 1.682834, 16.24801], [3.880207, 1.125875, 8.82402], [3.867321, 1.115252, 17.178214], [1.672471, 4.43529, 49.359383], [1.695021, 4.45388, 7.884368], [1.682135, 4.443257, 16.238562], [4.448297, 3.886297, 8.814572], [4.435411, 3.875674, 17.168766], [0.535927, 0.147321, 2.135648], [0.523041, 0.136698, 10.489842], [0.510155, 0.126075, 18.844036], [2.266411, 2.946657, 2.091973], [2.253525, 2.936034, 10.446167], [2.240639, 2.925411, 18.800361], [1.135688, 1.658498, 4.614446], [1.122802, 1.647875, 12.96864], [1.109916, 1.637252, 21.322834], [3.933862, 1.134891, 3.746294], [3.920976, 1.124268, 12.100488], [3.90809, 1.113645, 20.454682], [1.654252, 4.455486, 4.6079], [1.641366, 4.444863, 12.962094], [1.62848, 4.43424, 21.316288], [4.452425, 3.931879, 3.739748], [4.439539, 3.921256, 12.093942], [4.426653, 3.910633, 20.448136], [5.052187, 5.443057, 6.218545], [5.039301, 5.432434, 14.572739], [3.321703, 2.64372, 6.262221], [3.308817, 2.633097, 14.616415], [3.295931, 2.622474, 22.970609], [0.0, -0.0, 0.0], [5.588114, 5.590377, 8.354194], [5.575228, 5.579754, 16.708388], [2.787614, 2.789877, 8.354194], [2.774728, 2.779254, 16.708388], [5.594557, 5.595689, 4.177097], [5.581671, 5.585066, 12.531291], [5.568785, 5.574443, 20.885485], [2.794057, 2.795189, 4.177097], [2.781171, 2.784566, 12.531291], [2.768285, 2.773943, 20.885485], [2.865718, 5.375684, 2.111518], [2.852832, 5.365061, 10.465712], [2.839946, 5.354438, 18.819906], [5.530919, 2.57651, 2.107715], [5.518033, 2.565887, 10.461909], [5.505147, 2.555264, 18.816103], [2.722395, 0.214693, 6.242676], [2.709509, 0.20407, 14.59687], [0.057195, 3.013867, 6.246478], [0.044309, 3.003244, 14.600672], [0.031423, 2.992621, 22.954866], [1.103162, 1.635684, 24.614482], [1.103162, 1.635684, 32.877613], [1.103162, 1.635684, 41.140744], [3.903661, 1.10639, 25.46515], [3.903662, 1.10639, 33.728281], [3.903662, 1.10639, 41.991412], [3.939098, 1.135603, 0.425334], [1.626465, 4.436184, 24.614482], [1.626465, 4.436184, 32.877613], [1.626465, 4.436184, 41.140744], [4.426966, 3.90689, 25.46515], [4.426966, 3.90689, 33.728281], [4.426966, 3.90689, 41.991412], [4.462402, 3.936103, 0.425334], [0.483591, 0.110697, 27.105599], [0.483591, 0.110697, 35.36873], [0.483591, 0.110697, 43.631861], [2.246036, 2.911197, 27.105599], [2.246036, 2.911197, 35.36873], [2.246036, 2.911197, 43.631861], [1.103162, 1.635684, 29.596716], [1.103162, 1.635684, 37.859847], [1.103162, 1.635684, 46.122978], [3.903662, 1.10639, 28.746047], [3.903661, 1.10639, 37.009178], [3.903662, 1.10639, 45.272309], [1.626465, 4.436184, 29.596716], [1.626465, 4.436184, 37.859847], [1.626466, 4.436184, 46.122978], [4.426966, 3.90689, 28.746047], [4.426966, 3.90689, 37.009178], [4.426966, 3.90689, 45.272309], [5.046536, 5.431877, 22.974034], [5.046536, 5.431877, 31.237165], [5.046536, 5.431877, 39.500296], [5.046536, 5.431877, 47.763427], [3.28409, 2.631377, 31.237165], [3.28409, 2.631377, 39.500296], [3.28409, 2.631377, 47.763427], [5.565564, 5.571787, 25.039816], [5.565564, 5.571787, 33.302947], [5.565564, 5.571787, 41.566078], [2.765064, 2.771287, 25.039816], [2.765064, 2.771287, 33.302947], [2.765064, 2.771287, 41.566078], [2.8005, 2.8005, -0.0], [5.565564, 5.571787, 29.171382], [5.565564, 5.571787, 37.434513], [5.565564, 5.571787, 45.697644], [2.765064, 2.771287, 29.171382], [2.765064, 2.771287, 37.434513], [2.765064, 2.771287, 45.697644], [2.82651, 5.360164, 27.105599], [2.82651, 5.360164, 35.36873], [2.82651, 5.360164, 43.631861], [5.504118, 2.559664, 27.105599], [5.504118, 2.559664, 35.36873], [5.504118, 2.559664, 43.631861], [2.703618, 0.18241, 22.974034], [2.703618, 0.18241, 31.237165], [2.703618, 0.18241, 39.500296], [2.703618, 0.18241, 47.763427], [0.02601, 2.98291, 31.237165], [0.02601, 2.98291, 39.500296], [0.02601, 2.98291, 47.763427]]}, "structure_after_relaxing_A": {"symbols": ["O", "O", "O", "O", "O", "O", "O", "O", "O", "O", "O", "O", "O", "O", "O", "O", "O", "O", "O", "O", "O", "O", "O", "O", "O", "O", "O", "O", "O", "O", "O", "O", "O", "In", "In", "In", "Sc", "Sc", "Sc", "Sc", "Sc", "Sc", "Sc", "Sc", "La", "La", "La", "La", "La", "La", "La", "La", "La", "La", "La", "O", "O", "O", "O", "O", "O", "O", "O", "O", "O", "O", "O", "O", "O", "O", "O", "O", "O", "O", "O", "O", "O", "O", "O", "O", "O", "O", "O", "O", "O", "O", "O", "O", "O", "O", "O", "O", "O", "O", "Sc", "Sc", "Sc", "Sc", "Sc", "Sc", "Sc", "Sc", "Sc", "Sc", "Sc", "Sc", "Sc", "La", "La", "La", "La", "La", "La", "La", "La", "La", "La", "La", "La", "La"], "cell": [[5.601, 0.0, 0.0], [0.0, 5.601, 0.0], [-0.035436, -0.029213, 49.829209]], "positions": [[1.102488, 1.677859, 49.394768], [1.126931, 1.693457, 7.893816], [1.113809, 1.682351, 16.249413], [3.880207, 1.125875, 8.82402], [3.866982, 1.115544, 17.184177], [1.67851, 4.439575, 49.385728], [1.695021, 4.45388, 7.884368], [1.681307, 4.443282, 16.239163], [4.448297, 3.886297, 8.814572], [4.434956, 3.875885, 17.174199], [0.536516, 0.145383, 2.150412], [0.523041, 0.136698, 10.489842], [0.508834, 0.126501, 18.85208], [2.268205, 2.945768, 2.107953], [2.253525, 2.936034, 10.446167], [2.239028, 2.926702, 18.802946], [1.13663, 1.657416, 4.622202], [1.122802, 1.647875, 12.96864], [1.106811, 1.638525, 21.326062], [3.93415, 1.13338, 3.759505], [3.920976, 1.124268, 12.100488], [3.90663, 1.111855, 20.466598], [1.654783, 4.454841, 4.614903], [1.641366, 4.444863, 12.962094], [1.627009, 4.435636, 21.326084], [4.453976, 3.930448, 3.753176], [4.439539, 3.921256, 12.093942], [4.425949, 3.912033, 20.459912], [5.05218, 5.443657, 6.224462], [5.039301, 5.432434, 14.572739], [3.32172, 2.64461, 6.268226], [3.308817, 2.633097, 14.616415], [3.286053, 2.634585, 22.958589], [0.001336, -0.001173, 0.021238], [5.588114, 5.590377, 8.354194], [5.574973, 5.579925, 16.712139], [2.787614, 2.789877, 8.354194], [2.774045, 2.779928, 16.710978], [5.595117, 5.594849, 4.187629], [5.581671, 5.585066, 12.531291], [5.569253, 5.573921, 20.898469], [2.795005, 2.794337, 4.187893], [2.781171, 2.784566, 12.531291], [2.763355, 2.774231, 20.887513], [2.865049, 5.373451, 2.127069], [2.852832, 5.365061, 10.465712], [2.839178, 5.356114, 18.827016], [5.532721, 2.574616, 2.122302], [5.518033, 2.565887, 10.461909], [5.503074, 2.554942, 18.823602], [2.723467, 0.215168, 6.247551], [2.709509, 0.20407, 14.59687], [0.056473, 3.014334, 6.251354], [0.044309, 3.003244, 14.600672], [0.0278, 2.98462, 22.963421], [1.105441, 1.636943, 24.603981], [1.103162, 1.635684, 32.877613], [1.105479, 1.635084, 41.136654], [3.904199, 1.107161, 25.454263], [3.903662, 1.10639, 33.728281], [3.906072, 1.107375, 41.983572], [3.895753, 1.137551, 0.489908], [1.628704, 4.438419, 24.605028], [1.626465, 4.436184, 32.877613], [1.626508, 4.434909, 41.137702], [4.429875, 3.907129, 25.455867], [4.426966, 3.90689, 33.728281], [4.427533, 3.908125, 41.984022], [4.463563, 3.895888, 0.477341], [0.484645, 0.11324, 27.098598], [0.483591, 0.110697, 35.36873], [0.487438, 0.112091, 43.620192], [2.247266, 2.913221, 27.097519], [2.246036, 2.911197, 35.36873], [2.248734, 2.911732, 43.625335], [1.103794, 1.636817, 29.593212], [1.103162, 1.635684, 37.859847], [1.109827, 1.636818, 46.113807], [3.904549, 1.108066, 28.739174], [3.903661, 1.10639, 37.009178], [3.90923, 1.111348, 45.253377], [1.626927, 4.437179, 29.592833], [1.626465, 4.436184, 37.859847], [1.631242, 4.43697, 46.106531], [4.427178, 3.908637, 28.739214], [4.426966, 3.90689, 37.009178], [4.429876, 3.908554, 45.254451], [5.047847, 5.433635, 22.96353], [5.046542, 5.43175, 31.234224], [5.046536, 5.431877, 39.500296], [5.030722, 5.422029, 47.71809], [3.284533, 2.631239, 31.234226], [3.28409, 2.631377, 39.500296], [3.298243, 2.622162, 47.766145], [5.567137, 5.573587, 25.030241], [5.565564, 5.571787, 33.302947], [5.566688, 5.572276, 41.559848], [2.76662, 2.773793, 25.029024], [2.765064, 2.771287, 33.302947], [2.766493, 2.771182, 41.561878], [2.801356, 2.798181, 0.021335], [5.565985, 5.572982, 29.166346], [5.565564, 5.571787, 37.434513], [5.569327, 5.574406, 45.677273], [2.765791, 2.772414, 29.16616], [2.765064, 2.771287, 37.434513], [2.772729, 2.773146, 45.689601], [2.828026, 5.361829, 27.097622], [2.82651, 5.360164, 35.36873], [2.829336, 5.359357, 43.62159], [5.504782, 2.561365, 27.098122], [5.504118, 2.559664, 35.36873], [5.507897, 2.560951, 43.620339], [2.704533, 0.186462, 22.963679], [2.703157, 0.182675, 31.234785], [2.703618, 0.18241, 39.500296], [2.701379, 0.192401, 47.742727], [0.026866, 2.983218, 31.234721], [0.02601, 2.98291, 39.500296], [0.032678, 2.994365, 47.746478]]}}, "run_times": ["r²SCAN relaxation of a strained layer in the DFT code, 4 runs (20 atoms): 50 to 119 s each on 16 vCPUs (AMD EPYC, Intel Xeon).", "r²SCAN bands and permittivity of a strained layer in the DFT code, 2 runs (20 atoms): 58 to 238 s each on 16 vCPUs (AMD EPYC, Intel Xeon).", "r²SCAN, HSE06, dielectric-dependent hybrid and spin–orbit levels of a strained layer in the DFT code, 2 runs (20 atoms): 162 to 279 s each on 16 vCPUs (AMD EPYC, Intel Xeon).", "r²SCAN relaxation of the superlattice (120 atoms): 180 s on 16 vCPUs (Intel Xeon)."]}